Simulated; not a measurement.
{"series": "A film of polar (Pca2₁) Hf₀.₅Zr₀.₅O₂ (001), 6 cation planes thick, at the polar bulk's lattice, between two like electrodes", "what_changes": "both electrodes", "about": "These values are gathered from the members' own records, and the series may have further members that aren't given here. A pair of members is compared in the methods that have both. The methods disagree on it if two put it in opposite orders, each by more than any stated margin, and it's otherwise too close to tell if one is within that margin. Signs are counted likewise. A percentage is null where the mean size is within the margin. Agreement between methods doesn't show that they're right.", "quantities": [{"quantity": "the upward polarisation in the film's middle, as a share of the bulk's at the same strain, after relaxing from the upward state", "methods_and_checks": ["Each is a shorted, periodic stack at 0 K, relaxed in r²SCAN+rVV10 in VASP from one domain, with interfaces that the learned potential PET-MAD proposed. The other methods are single points on that structure. The electrodes are strained onto the film, by amounts and in cells that can differ between members. An alloy is one ordered arrangement. A stack with an electrode of pure Fe, Co or Ni has collinear spin, and any other has no spin, even if it's magnetic. The barriers' changes on switching also miss our mark. Eight are a mean of 0.7 eV (130%) from measured ones, which is worse than guessing no change. SrRuO₃'s screening length on BaTiO₃ is 2.1 and 3.4 times two measured ones. An electrode twice as thick moved two stacks' changes by 0.05 eV (14 and 10%). Faces of nearly the same energy can have very different barriers, and the search can miss a lower one. Between HfO₂, Hf₀.₅Zr₀.₅O₂ and ZrO₂ on one electrode, beyond the usual shift between those films, 30% of the barriers differed by over 0.25 eV (14% of their mean), and the worst by 2.5 eV, which can reverse the change on switching. So such a difference may come from the face that was found, and not from the film or electrode."], "members": [{"member": "Mo(110)", "note": "Its cell has 79 Å², with an electrode strained by up to 3%. The film is reconstructed at the face that the polarisation points towards, which can move a barrier by several tenths of an eV. It has doubts on its thinness.", "r²SCAN+rVV10": 0.96}, {"member": "N-ended TiN(111)", "note": "Its cell has 79 Å², with an electrode strained by up to 1%. The film is reconstructed at the face that the polarisation points towards, which can move a barrier by several tenths of an eV. It has doubts on a distorted electrode and its thinness.", "r²SCAN+rVV10": 1.3}, {"member": "Ni(001)", "note": "Its cell has 53 Å², with an electrode strained by up to 3%. It has doubts on its thinness.", "r²SCAN+rVV10": 1.09}, {"member": "O-ended IrO₂(100)", "note": "Its cell has 79 Å², with an electrode strained by up to 5%. Polarised upwards: Its middle distorted out of its phase, and lies 0.24 Å (rms) from the nearest, the tetragonal one. The film is reconstructed at both faces, which can move a barrier by several tenths of an eV. It has doubts on its thinness.", "r²SCAN+rVV10": 0.18}, {"member": "O-ended RuO₂(100)", "note": "Its cell has 79 Å², with an electrode strained by up to 4%. Polarised upwards: Its middle distorted out of its phase, and lies 0.29 Å (rms) from the nearest, the Pbcn one. The film is reconstructed at both faces, which can move a barrier by several tenths of an eV. It has doubts on its thinness.", "r²SCAN+rVV10": 0.19}, {"member": "RuAl(110)", "note": "Its cell has 79 Å², with an electrode strained by up to 3%. The film is reconstructed at the face that the polarisation points towards, which can move a barrier by several tenths of an eV. It has doubts on its thinness.", "r²SCAN+rVV10": 1.0}, {"member": "Si-ended CoSi₂(001)", "note": "Its cell has 26 Å², with an electrode strained by up to 5%. It has doubts on its thinness.", "r²SCAN+rVV10": 1.0}, {"member": "Ta-ended TaN(111)", "note": "Its cell has 79 Å², with an electrode strained by up to 3%. It has doubts on a distorted electrode and its thinness.", "r²SCAN+rVV10": 1.15}, {"member": "Ti-ended TiN(111)", "note": "Its cell has 79 Å², with an electrode strained by up to 1%. The film is reconstructed at the face that the polarisation points towards, which can move a barrier by several tenths of an eV. It has doubts on its thinness.", "r²SCAN+rVV10": 0.83}, {"member": "W(110)", "note": "Its cell has 79 Å², with an electrode strained by up to 2%. It has doubts on its thinness.", "r²SCAN+rVV10": 1.08}]}]}